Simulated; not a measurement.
{"formula": "YFeSn2", "space_group": "P-1", "property": "magnetic ground state among collinear orders", "method": {"name": "r²SCAN", "program": "dft", "known_error": "On metals of V to Ni other than oxides and halides in our tests, it told rightly whether a magnet has a net moment or is an antiferromagnet in 82 of 96, made strong magnets' net moments 14% too large on average, and gave moments to 13 of 22 that have no magnetic order. Its competing phases and elements may have used any of our builds. Put on one zero, their energies agreed within 0.13 meV per atom in nine of ten, but about one magnetic run in fifty ended in another state."}, "notes": ["The moments are spins alone, and a site's is that within a sphere whose radius is about 0.4 of its atom's shortest bond.", "The values with spin–orbit coupling rest on a further run, with no atom moved and the spins started along c. All the others leave it out.", "r²SCAN puts the magnetic metals Cr, Fe and Co too low in energy beside many of their compounds, so one that has been made can seem unstable, most of all where that element is among its competing phases.", "Plain r²SCAN's moments in the antiferromagnetic metals that we tested were about right where the measured ones are large, but 1 to 2 μB too high where those are about 2 μB or less. Plain r²SCAN also gives moments, small or large, to many metals that have no magnetic order."], "caution": "Some of these results are doubtful; see the notes after them.", "values": {"magnetic_order": "antiferromagnetic", "kind_of_order_is_decided_in_this_method": true, "net_moment_μB_per_formula_unit": 0.0, "site_moments_μB": {"Y": [0.03, -0.03], "Fe": [2.51, -2.51]}, "with_spin_orbit": {"sizes_of_spin_moments_μB": {"Fe": 2.51}}, "without_it_on_the_same_k_points": {"sizes_of_spin_moments_μB": {"Fe": 2.51}}}, "structure": {"cell": {"a": 4.399, "b": 4.544, "c": 9.437, "alpha": 82.76, "beta": 89.94, "gamma": 89.35}, "sites": [["Y", "2i", 0.247, 0.2077, 0.2607], ["Fe", "2i", 0.2281, 0.3283, 0.8475], ["Sn", "2i", 0.2466, 0.3375, 0.5811], ["Sn", "2i", 0.26, 0.7682, 0.9991]], "relaxed_in": "r²SCAN", "starting_structure": "a guess, made by putting other elements into a known structure and scaling its cell"}, "ground_state": {"method": "r²SCAN", "program": "dft", "energy_above_hull_meV_per_atom": 227}, "notes_on_the_results": {"notes": ["By their coarse meshes of k-points, the list's energies can be several meV off.", "The runs in the list of orders had another structure, spin state or filling of the orbitals than the ground state, so their energies don't measure the coupling of its spins.", "The crystal's relaxation began in space group Cmcm with 8 atoms in the primitive cell, and didn't keep that symmetry.", "Spins are parallel out to 3.97 Å, and opposed in all of the Fe–Fe pairs at 4.20 Å and in all at 4.38 Å. The spins form alternating (111) layers, 3.1 Å apart.", "This is the lowest state found from 20 collinear starts. The list's distances and energies, per Fe, are from rougher runs with fewer k-points, on one structure from earlier in the search, far from the final one. With the two compared states relaxed and with the full k-points, this state lies 7.5 meV per Fe below parallel spins. The list leaves out further states, from −10.3 up.", "Parallel spins gain 304 meV per Fe by a distortion that changes the crystal's symmetry, to which an opposed order led, and the comparison allows for that."]}}